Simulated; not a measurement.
{"material": "amorphous Zn₇₅Si₂₅ oxide", "nominal_atomic_percent": {"O": 55.56, "Si": 11.11, "Zn": 33.33}, "how_its_cells_were_made": "The learned potential PET-MAD-S 1.6 cooled 6 melts of about 99 atoms (starting temperature 3300 to 3900 K) at 72 to 260 K/ps, with its pressure corrected to DFT's, to 45% of their starting temperature, and then to 300 K in a few ps. VASP, in r²SCAN+rVV10 without spin, then relaxed each glass's atoms and volume at 0 K. Springs kept the hot anions from pairing. So fast a quench leaves more disorder than a real glass has, and the composition may really crystallise or unmix.", "cell": "Number 6 of 6. One cell's values scatter about the glass's.", "atoms_in_the_cell": {"O": 55, "Si": 11, "Zn": 33}, "structure": {"method": "A learned potential's quench, last relaxed in r²SCAN+rVV10 by our DFT code.", "cubic_cell_side_angstrom": 10.545, "positions_angstrom": {"O": [[6.94, 0.96, 3.05], [0.92, 5.12, 10.06], [6.12, 8.9, 1.64], [2.9, 8.32, 5.29], [10.24, 5.03, 3.26], [5.73, 1.99, 5.17], [2.56, 5.96, 7.4], [6.49, 5.94, 1.42], [2.17, 2.56, 8.7], [6.47, 8.08, 9.52], [7.67, 8.42, 5.7], [9.14, 9.63, 3.6], [4.16, 4.86, 5.66], [3.35, 3.99, 0.38], [5.28, 9.53, 4.75], [3.44, 8.98, 2.88], [3.41, 9.57, 8.52], [5.01, 1.66, 9.32], [5.05, 7.04, 6.96], [9.0, 8.64, 8.42], [6.02, 10.44, 7.56], [8.49, 4.0, 5.62], [7.99, 5.57, 7.6], [1.91, 5.61, 4.5], [7.64, 6.33, 3.96], [2.36, 3.0, 4.79], [10.04, 6.21, 6.1], [0.8, 8.66, 7.08], [8.33, 3.83, 1.54], [8.62, 5.78, 10.35], [3.75, 4.5, 3.11], [1.37, 6.49, 1.88], [4.81, 4.7, 8.15], [10.27, 4.12, 7.65], [3.06, 0.77, 6.2], [3.61, 7.25, 10.46], [10.16, 2.5, 9.83], [6.59, 4.07, 10.09], [0.18, 0.04, 8.78], [7.44, 0.54, 9.6], [7.03, 2.4, 7.78], [8.88, 0.1, 1.15], [4.52, 1.57, 2.72], [1.56, 2.47, 1.77], [9.04, 8.03, 1.44], [0.72, 8.17, 9.76], [1.55, 0.54, 3.98], [3.09, 0.04, 0.53], [0.54, 1.56, 6.1], [0.38, 7.57, 4.06], [6.38, 3.59, 3.28], [9.43, 2.27, 3.55], [4.98, 7.05, 3.98], [8.27, 0.53, 5.83], [0.66, 9.55, 1.89]], "Si": [[5.86, 2.07, 3.55], [9.24, 4.96, 6.69], [0.82, 6.16, 3.36], [4.14, 5.69, 7.08], [3.07, 4.46, 4.55], [6.35, 1.17, 8.58], [4.17, 8.44, 4.23], [0.06, 8.98, 8.5], [1.93, 1.48, 5.27], [9.6, 9.46, 2.05], [7.48, 4.85, 0.63]], "Zn": [[8.33, 1.88, 2.03], [9.35, 0.82, 9.94], [0.43, 1.93, 7.98], [9.69, 4.32, 9.6], [2.52, 9.51, 6.83], [3.49, 2.96, 1.96], [6.36, 7.08, 5.44], [5.53, 5.35, 3.14], [9.83, 0.78, 4.69], [8.32, 4.39, 3.65], [7.59, 2.32, 5.91], [4.58, 10.24, 1.88], [1.46, 3.1, 10.49], [7.96, 7.05, 8.87], [0.3, 3.26, 2.88], [1.75, 0.58, 1.85], [4.69, 3.55, 9.73], [1.59, 9.07, 3.64], [7.39, 7.5, 2.44], [1.34, 6.97, 6.15], [3.21, 0.9, 9.22], [7.21, 9.55, 0.19], [2.61, 5.77, 0.51], [7.97, 9.69, 7.13], [5.06, 8.59, 8.28], [4.94, 0.46, 5.98], [1.64, 4.53, 8.28], [7.28, 10.0, 4.38], [5.35, 7.39, 0.5], [6.71, 4.27, 8.13], [10.49, 6.84, 0.47], [9.12, 7.49, 4.88], [2.55, 8.83, 10.26]]}}, "density": {"method": "The volume that VASP's r²SCAN+rVV10 gave after the learned potential's quench.", "known_error": "It was 4% from the measured density (root mean square) in 45 oxide glasses and dense films.", "g_per_cm3": 4.74}, "thermal_conductivity": {"method": "Calculated by the harmonic theory of Allen and Feldman, in r²SCAN+rVV10 without spin, by our plane-wave PAW DFT code. That relaxed the cell's atoms again at its volume, to 0.003 eV/Å, and found its force constants by perturbation theory, at 500 eV and Γ. They were interpolated to 4×4×4 wavevectors, with the long-ranged forces of the Born charges. A mode's diffusivity sums its couplings to the others by the heat flux, and we gave that sum's delta function a Gaussian's standard deviation of 1.1 meV, which is four spacings of the lower half of the modes. The modes have Bose–Einstein statistics, and the structure is frozen at every temperature. Anharmonicity, the long free paths of sound waves, any electrons' heat and a film's interfaces are left out.", "known_error": "It usually reads low, and it failed its check on films. For about 55 bulk oxide glasses at room temperature, it gave a median 0.8 of the measured value, and 0.65 to 1.1 for eight in ten. About a quarter of those were measured as diffusivities, which we multiplied by our own heat capacities. For 19 oxide and nitride films the median was 0.8 too, but that range was 0.5 to 1.6, and it predicted the changes between one laboratory's films no better than assuming none. In–Zn and In–Ga–Zn oxides read 0.45 to 0.75, and no oxide of Hf or Zr could be checked. Other temperatures are nearly unchecked, and the cold values can be much lower still, as Si₃N₄'s was at 100 K.", "cautions": ["Some of these results are doubtful; see the notes after them."], "at_300_k_w_per_m_k": 0.754, "along_x_y_and_z_at_300_k_w_per_m_k": [0.774, 0.8, 0.689], "by_temperature_w_per_m_k": {"100 K": 0.459, "150 K": 0.585, "200 K": 0.664, "250 K": 0.717, "300 K": 0.754, "400 K": 0.801, "500 K": 0.829, "600 K": 0.846}, "notes_on_the_results": {"cautions": ["In this cell, the Bragg reflections are near or over our limit for a glass, so there may be some crystalline order."]}}, "dielectric_response": {"method": "Perturbation theory in r²SCAN+rVV10 by our DFT code, on a shifted 2×2×2 mesh, with the ions' part from the harmonic modes at Γ. One soft mode can dominate that part in a cell.", "known_error": "These weren't themselves checked against measurements. In 356 oxide cells both constants were a median 2% above those of a method in VASP, whose static constant erred by about 25% against measured oxides. That one was 1.6 to 1.8 times too high for five of nine films with much La or Zr, and only 0.4 to 0.6 of the four highest measured constants, those of Nb₂O₅, SrTa₂O₆, LaLuO₃ and a bismuth borate.", "electronic_dielectric_constant": 3.43, "static_dielectric_constant": 10.3, "mean_born_charges_e": {"O": -1.91, "Si": 3.21, "Zn": 2.11}}, "notes_on_the_results": {"remarks": ["1 of the 6 melts showed Bragg peaks at first, and ended amorphous only when cooled again, faster."]}, "run_times": ["r²SCAN+rVV10 relaxation, perturbation theory with a field and Allen–Feldman sums in our DFT code (99 atoms): 477 s on 16 vCPUs (AMD EPYC)."]}